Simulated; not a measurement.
{"formula": "Mg4Co", "space_group": "Ibam", "property": "plasma frequency and Fermi velocity", "method": {"name": "r²SCAN", "program": "The DFT code and BoltzTraP2 26.3.1", "known_error": "In our tests on 28 metals, its plasma frequencies missed the measured ones by 13% in the median and were mostly too high, most of all in the magnets Fe and FeSn, at 1.7 and 2.6 times the measured."}, "notes": ["BoltzTraP2 interpolated the bands from 1268 irreducible k-points. The sums over the Fermi surface are at 300 K, without spin–orbit coupling. The plasma frequency is Drude's, unscreened. All electrons are taken to have one mean free path λ, which isn't calculated. Correlations that make electrons heavier are left out.", "These are the figures of the magnetic order that is given, and can change much with that order.", "The remaining notes are on the crystal's structure and ground state.", "r²SCAN puts the magnetic metals Cr, Fe and Co too low in energy beside many of their compounds, so one that has been made can seem unstable, most of all where that element is among its competing phases.", "r²SCAN can give a metal moments that are too large, or that the real one lacks, and can choose the wrong order."], "caution": "The crystal's structure or ground state is in some doubt; see the notes after the results.", "structure": {"cell": {"a": 5.92, "b": 12.886, "c": 5.104}, "sites": [["Mg", "8j", 0.1473, 0.1752, 0], ["Mg", "8j", 0.1596, 0.4141, 0], ["Co", "4a", 0, 0, 0.25]], "relaxed_in": "r²SCAN", "starting_structure": "a calculated one from the Alexandria database"}, "values": {"plasma_frequency_eV": 4.7, "rms_fermi_velocity_1e5_m_per_s": 6.91, "resistivity_times_mean_free_path_1e-16_ohm_m2": 17.9, "lowest_plasma_frequency_eV": 4.33, "highest_plasma_frequency_eV": 5.11, "resistivity_times_mean_free_path_along_best_axis_1e-16_ohm_m2": 14.9, "resistivity_times_mean_free_path_along_worst_axis_1e-16_ohm_m2": 19.9, "spin_polarisation_of_current_percent": 64}, "ground_state": {"method": "r²SCAN", "program": "dft", "energy_above_hull_meV_per_atom": 89, "magnetic_order": "ferromagnetic", "kind_of_order_is_decided_in_this_method": false}, "notes_on_the_results": {"notes": ["The plasma frequency is 5.11 eV along a, 4.62 along b and 4.33 along c, with a root mean square of 4.70.", "The resistivity times λ is 14.9 × 10⁻¹⁶ Ω m² along a, 19.8 along b and 19.9 along c, with a harmonic mean of 17.9.", "The mean plasma frequency is 4.25 eV for the majority spin and 2.00 eV for the minority spin, which add in squares. In these sums the two spins have 0.16 and 0.18 states per eV and atom, with root-mean-square velocities of 9.13 and 4.04 × 10⁵ m/s. With one relaxation time, the current's spin polarisation is 64%, in favour of the majority spin.", "The remaining notes are on the crystal's structure and ground state.", "The magnetic order is undecided, since the lowest states are too close to rank with confidence."]}, "run_times": {"this_property": ["r²SCAN single point with band energies, 8 runs (10 atoms, 480 k-points, spin-polarised): from 13 s (bands at 192 k-points) to 57 s (bands at 634 k-points) on 16 vCPUs, summing to 4.1 min.", "BoltzTraP2, band interpolation and Boltzmann transport, 4 runs (10 atoms): from 12 s (12 bands, 77 irreducible k-points) to 21 s (13 bands, 1,268 irreducible k-points) on 4 vCPUs (AMD EPYC), summing to 65 s.", "Together these used 70 vCPU-minutes."]}}